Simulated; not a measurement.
{"molecule": "SiCl(NCO)", "what": "The cross section and rate for the ionisation of chloro(isocyanato)silicon by electrons, with its polarisability, in the gas", "formula": "CClNOSi", "ligands": {"NCO": "isocyanato"}, "about": "Each species is calculated as one molecule in vacuum, in its lowest form found. Molecules are chosen to fill series, and some have never been made.", "series": ["The ions of MCl(NCO), in the gas", "The ions of Si(NCO)X, in the gas", "The ions of SiClX, in the gas", "The ions of SiClₙ(NCO), in the gas", "The ions of SiCl₂₋ₙ(NCO)ₙ, in the gas"], "method": {"structure": "The lowest form found of the neutral, a singlet, from starts that the learned potential OrbMol-v2 proposed. It was relaxed in ωB97X-D3(BJ), in PySCF.", "cross_section": "The binary-encounter-Bethe (BEB) model of Kim and Rudd (Phys. Rev. A 50, 3954), a formula with no fitted constant, on the binding and kinetic energies of Hartree–Fock orbitals from PySCF 2.15.1. Those are in def2-TZVP. The level with the largest share (95%) of the orbital that ωB97X-D3(BJ)'s ion lacks is moved to ωB97M-V's vertical ionisation energy, as is any that lies above that, and the others keep Hartree–Fock's energies, which are often too deep. The rates depend strongly on those levels, so they're rougher than the peak. It's the total over all the ions that a collision gives, but leaves out excitation followed by autoionisation. Orbitals of like energies are listed together. Atoms beyond Ne have that basis uncontracted, and SBKJC core potentials, after Huo and Kim (Chem. Phys. Lett. 319, 576). Ionisation from those cores is left out.", "on_G₀W₀'s_levels": "The same sum, on ωB97X-D3(BJ)'s orbitals in that basis, with their binding energies from PySCF's G₀W₀ (density-fitted, by analytic continuation), and with no level moved. Each estimates a band of the photoelectron spectrum, without spin–orbit coupling, though beyond about 20 eV a real band often breaks up into satellites. Levels that DFT puts deeper than 40 eV only keep DFT's energies, and are marked so. A level's make-up is Löwdin's, in the free atoms' orbitals.", "dipole_and_polarisability": "ωB97M-V without its VV10 term, in PySCF, with all electrons in x2c-TZVPPall and diffuse functions. The polarisability is the electronic part alone, from the dipole in small static fields."}, "checks_against_measurements": ["On 13 measured peak cross sections of main-group molecules (etchants, CO2 and halides of Si, Ga, Ge and Sn), BEB on Hartree–Fock's levels is off by a mean of 1.54 Å² (20.6%), and it misses the limits that were set beforehand (20% in values, 50% in their differences, and 85% of those with the right sign). Its mean signed error is -9.8%, and its largest is 3.71 Å². Its differences between related molecules are 38% off, and 10 of the 11 that are clearly not zero have the right sign. On those 13, BEB on G₀W₀'s levels is off by 22.7%, and misses the limits too. On 7 more (alcohols, oxides of nitrogen and C2H2), which are too few to judge, the two are off by 12.5% and 20.6%, or 16.1% and 19.5% with a rough value for SiMe4.", "The rates, and the cross sections away from the peak, aren't checked.", "On 240 measured photoelectron bands up to 20 eV, of 50 small closed-shell molecules with no metal (matched in order), G₀W₀ is off by a mean of 0.24 eV (1.6%) and at most 1.0 eV, which passes the limit of 3% that was set beforehand. On 58 measured first bands of closed shells, many with heavy atoms, G₀W₀ is off by a mean of 0.15 eV (1.3%) and at most 0.5 eV, which passes the limit of 3% that was set beforehand. Radicals' aren't checked.", "On 16 measured polarisabilities (of hydrides, halides, three metallocenes and OsO4), ωB97M-V is off by a mean of 0.31 Å³ (3.6%), which passes the limit of 6% that was set beforehand, as do its trends. It had no case like this one, so this counts as unchecked."], "vertical_ionisation_energy_eV": {"ωB97M-V": 9.85, "PBE0-D3(BJ)": 9.68, "r²SCAN-D4": 9.52, "B2GP-PLYP-D3(BJ)": 9.75, "CCSD(T)": 9.88}, "Hartree–Fock_orbitals_[binding_eV,kinetic_eV,electrons]": [[10.0, 21.3, 2, "moved to the ionisation energy"], [12.7, 33.2, 2], [12.7, 38.5, 2], [13.6, 31.3, 2], [14.0, 37.0, 2], [16.1, 24.4, 2], [18.2, 46.2, 4], [20.3, 67.6, 2], [22.6, 43.9, 2], [30.1, 14.4, 2], [34.6, 58.0, 2], [40.5, 75.3, 2], [310.9, 435.9, 2], [424.4, 601.7, 2], [561.4, 794.4, 2]], "BEB_cross_section_Å²": {"10 eV": 0.0254, "12 eV": 0.376, "15 eV": 1.32, "20 eV": 3.36, "30 eV": 6.5, "50 eV": 9.18, "70 eV": 9.83, "100 eV": 9.65, "200 eV": 7.75, "500 eV": 4.59, "1000 eV": 2.79}, "its_peak": {"eV": 77, "Å²": 9.86}, "BEB_rate_coefficient_for_Maxwellian_electrons_m³_per_s": {"kT = 2 eV": {"value": 2.2e-16, "with_the_methods'_highest_and_lowest_ionisation_energies": [2.1e-16, 2.6e-16]}, "kT = 3 eV": {"value": 1.8e-15, "with_the_methods'_highest_and_lowest_ionisation_energies": [1.8e-15, 2e-15]}, "kT = 5 eV": {"value": 1.2e-14, "with_the_methods'_highest_and_lowest_ionisation_energies": [1.2e-14, 1.3e-14]}, "kT = 10 eV": {"value": 6.5e-14, "with_the_methods'_highest_and_lowest_ionisation_energies": [6.5e-14, 6.7e-14]}}, "on_G₀W₀'s_levels": {"G₀W₀_levels_[binding_eV,kinetic_eV,electrons,make-up]": [[10.0, 24.8, 2, "36% Si 3s, 24% Si 3p"], [11.9, 36.4, 2, "61% Cl 3p, 20% N 2p"], [11.9, 43.2, 2, "39% N 2p, 34% Cl 3p"], [12.8, 29.2, 2, "59% Cl 3p"], [13.0, 35.4, 2, "34% Cl 3p, 26% N 2p"], [15.0, 26.4, 2, "58% Cl 3p"], [16.5, 45.6, 4, "40% O 2p, 36% C 2p"], [17.9, 70.3, 2, "66% O 2p, 21% O 2s"], [20.1, 40.3, 2, "50% N 2p"], [25.4, 14.6, 2, "82% Cl 3s"], [29.4, 59.3, 2, "46% N 2s, 26% C 2p"], [34.6, 76.6, 2, "55% O 2s"], [284.0, 435.2, 2, "99% C 1s", "DFT's"], [393.1, 601.2, 2, "100% N 1s", "DFT's"], [524.8, 793.7, 2, "100% O 1s", "DFT's"]], "BEB_cross_section_Å²": {"10 eV": 0.00278, "12 eV": 0.328, "15 eV": 1.53, "20 eV": 3.92, "30 eV": 7.42, "50 eV": 10.3, "70 eV": 11.0, "100 eV": 10.7, "200 eV": 8.55, "500 eV": 5.04, "1000 eV": 3.06}, "its_peak": {"eV": 75, "Å²": 11.0}, "BEB_rate_coefficient_for_Maxwellian_electrons_m³_per_s": {"kT = 2 eV": 2.4e-16, "kT = 3 eV": 2.1e-15, "kT = 5 eV": 1.4e-14, "kT = 10 eV": 7.4e-14}, "agreement": "Its first level, at 9.98 eV, is 1% above ωB97M-V's vertical ionisation energy. Its peak is 12% above that on Hartree–Fock's levels, and its rate at kT = 3 eV is 13% above theirs."}, "in_ωB97M-V": {"dipole_moment_D": 1.06, "mean_polarisability_Å³": 9.93}, "atoms_in_ωB97X-D3(BJ)_Å": "Si 0.000 0.000 0.000; Cl -1.115 1.710 0.368; O 1.418 -1.989 3.086; C 0.909 -1.248 2.351; N 0.363 -0.450 1.628", "run_times": ["ωB97X-D3(BJ) relaxations of a neutral species, with its vibrations, and its single points in four functionals and with spin–orbit coupling, and its ions at that structure, its Hartree–Fock orbitals and its dipole in small fields, in PySCF (5 atoms): 484 s on 4 vCPUs (AMD EPYC).", "ωB97X-D3(BJ) single points of a neutral and its cation, with the neutral's Hartree–Fock orbitals and G0W0 levels, in PySCF (5 atoms): 50 s on 4 vCPUs (AMD EPYC)."]}